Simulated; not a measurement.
{"formula": "IrSCl", "space_group": "P3m1", "property": "refractive index and optical absorption", "method": {"name": "r²SCAN+rVV10 by independent particles, moved to HSE06's gap, without excitons, local fields, phonons or spin–orbit coupling", "program": "dft", "known_error": "In our tests on 54 crystals with direct gaps over 1.2 eV, it missed the refractive index measured below the gap by 3% on average, while Abbe numbers were about a quarter too high, and absorption near the edge was often only half the measured."}, "notes": ["Local fields would lower the index and the absorption most for light polarised perpendicular to its layers. In our tests on four layered semiconductors, that index less the one within the layers was 0.2 to 0.6 too high, so a large birefringence may be half the real one, and a small one many times too small or of the wrong sign. If p, d or f levels of Ir form a band edge, spin–orbit coupling mixes them, which can brighten a weak or forbidden transition, though not one that parity forbids.", "If this gap lies between the filled and the empty d levels of Ir, excitations within that shell can absorb light far below it.", "The onsets share the error of HSE06's gap. We have no test on such crystals, and in our tests on nine compounds of Pd, Pt or Ir without moments, none an oxide, fluoride or chloride, HSE06 missed the measured gap by 0.3 eV on average, either way.", "Coordinates of k are in the reciprocal axes of the conventional cell.", "The remaining notes are on the crystal's structure and ground state.", "In our tests on compounds of Rh, Ir, Pd, Pt or Au with oxygen or a halogen, the gap in r²SCAN+rVV10 was typically 30 to 50% narrower than HSE06's, which may itself be too wide.", "With spin–orbit coupling a gap in r²SCAN+rVV10 is usually too narrow, so it needn't be nearer the real one than the gap without."], "caution": "Some of these results are doubtful; see the notes after them.", "values": {"refractive_index_at_long_wavelengths": 2.84, "electronic_permittivity": 8.08, "refractive_index_at_589_nm": 3.12, "refractive_index_at_589_nm_by_polarisation": {"across c": 3.35, "along c": 2.61}, "birefringence_at_long_wavelengths": 0.581, "birefringence_at_589_nm": 0.735, "abbe_number": 7.0, "onset_of_direct_absorption_at_1_per_μm_eV": 2.87, "onset_above_band_gap_eV": 0.19, "onset_of_direct_absorption_at_10_per_μm_eV": 2.98, "direct_absorption_at_589_nm_per_μm": 0, "efficiency_of_an_ideal_solar_cell_0.5_μm_thick_by_direct_absorption_percent": 5.7}, "structure": {"cell": {"a": 3.432, "c": 5.72}, "sites": [["Ir", "1a", 0, 0, 0], ["S", "1b", "1/3", "2/3", 0.2011], ["Cl", "1c", "2/3", "1/3", 0.7265]], "relaxed_in": "r²SCAN+rVV10", "starting_structure": "a calculated one from the Alexandria database"}, "ground_state": {"method": "r²SCAN+rVV10", "program": "dft", "energy_above_hull_meV_per_atom": 47, "magnetic_order": "none"}, "notes_on_the_results": {"notes": ["Every transition is moved up by 0.85 eV, which makes the least direct gap 2.87 eV, as in HSE06. The band gap in HSE06 is 2.68 eV, and without phonons nothing is absorbed between the two.", "The transition across r²SCAN+rVV10's least direct gap, at a point near k = (0, 0.24, 0.35), is weak: its Kane energy 2|p|²/m is 0.50 eV, as a mean over polarisations (0.38 across c and 0.73 along c). The first transition at that point whose mean Kane energy is 1 eV or more lies 1.67 eV higher.", "Up to 10 eV, the mean ε₂, smoothed by 0.1 eV, has peaks of 14 at 3.9 eV, 9.9 at 7.1 eV and 5.4 at 8.8 eV.", "Sunlight (AM1.5G) offers 4.2 mA/cm² above the band gap of 2.68 eV, of which a film 500 nm thick on a mirror, with no reflection at its front, absorbs 2.6 by direct transitions. With only the radiative loss of a perfect absorber with that gap, a film's efficiency would be 5.7%.", "Spin–orbit coupling, which is left out, narrows the least direct gap by 0.53 eV, and may move the onsets by as much. The Abbe number would be lower, with the edge so near to blue light. A solar cell's efficiency could be far from this one.", "The remaining notes are on the crystal's structure and ground state.", "The crystal's relaxation began in space group Cm with 3 atoms in the primitive cell, and ended within 0.03 Å of the higher symmetry of space group P3m1."]}, "run_times": {"this_property": ["HSE06 single point with band energies (3 atoms, 180 k-points, bands at 9 k-points): 19 s on 16 vCPUs (Intel Xeon).", "r²SCAN+rVV10 single point with independent-particle optics (3 atoms, 288 k-points, 144-point k-mesh for the optics, 33 bands, k·p interpolation between the k-points): 22 s on 4 vCPUs (Intel Xeon).", "r²SCAN+rVV10 single point with independent-particle optics (3 atoms, 288 k-points, 1 k-point for the optics, 11 empty bands): 14 s on 4 vCPUs (Intel Xeon).", "Together these used 7.5 vCPU-minutes."]}}